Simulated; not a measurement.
{"formula": "LiPbCrO4", "space_group": "Imma", "property": "relaxed structure and formation energy", "method": {"name": "r²SCAN+U (U = 1 eV on Cr)", "program": "dft", "known_error": "On oxides and halides with a U in our tests, it missed measured formation enthalpies by 0.03 eV per atom and volumes by 1% on average. Its competing phases and elements may have used any of our builds. Put on one zero, their energies agreed within 0.13 meV per atom in nine of ten, but about one magnetic run in fifty ended in another state."}, "notes": ["A learned potential took the relaxation's first steps, and DFT finished it. No distortion of lower symmetry was looked for, except any that an order of spins or orbitals brings, so the crystal may be unstable against one.", "The values with spin–orbit coupling rest on a further run, with no atom moved and the spins started along c. All the others leave it out. In our tests on four compounds of Pb, formation energies lay 0.12 eV per atom below measured enthalpies on average without the coupling, and 0.03 below with it.", "The hull is built from a list of measured and predicted phases of these elements, in the same method. Most of those were relaxed by a learned potential and then loosely by DFT, which in a few left the potential's cell as it was.", "The energies of the metals with a U, and of O₂, F₂ and Cl₂, each have a shift that is fitted to measured formation enthalpies.", "A label such as O1 counts that element's sites, in the structure's order.", "The formation energy is relative to bcc Li, fcc Pb, Cr's fitted energy and O₂'s fitted energy.", "Our list of phases has no other structure of this formula, so none was compared.", "Its gap is called direct or indirect in the zone of the magnetic cell, which is twice as large as the crystal's primitive cell and folds its bands.", "In our tests on oxides, the gap in r²SCAN with a U missed measured ones by 0.5 eV on average, and was about as often too wide as too narrow.", "r²SCAN+U can choose the wrong magnetic order, or give one to a crystal that really has none."], "values": {"formation_energy_eV_per_atom": -1.797, "energy_above_hull_meV_per_atom": 104, "band_gap_eV": 1.3, "gap_is_direct": false, "least_direct_gap_eV": 1.43, "density_g_per_cm3": 6.42, "volume_Å3_per_atom": 12.21, "magnetic_order": "antiferromagnetic", "kind_of_order_is_decided_in_this_method": true, "net_moment_μB_per_formula_unit": 0.0, "formation_energy_with_spin_orbit_eV_per_atom": -1.761, "band_gap_with_spin_orbit_eV": 1.31, "dimensions_of_bonding": 3, "is_polar": false, "nearest_neighbours_Å": {"Li–O": 1.94, "Cr–O": 2.01, "Pb–O": 2.17}, "neighbours": {"Li": "4 O (2 at 1.94 and 2 at 2.26 Å, the nearest two 104° apart) [LiO₄ tetrahedron, uneven bonds, angles 104 to 117°]", "Pb": "6 O (2 at 2.17 and 4 at 2.20 Å) [PbO₆ octahedron, angles 80 to 100°]", "Cr": "6 O (2 at 2.01 and 4 at 2.02 Å) [CrO₆ octahedron, angles 84 to 96°]", "O1": "2 Cr at 2.02 Å, 1 Pb at 2.17 Å and 1 Li at 2.26 Å", "O2": "1 Li at 1.94 Å, 1 Cr at 2.01 Å and 2 Pb at 2.20 Å"}, "shortest_distances_of_other_pairs_Å": {"Cr–Cr": 2.99, "Pb–Cr": 3.11, "Pb–Pb": 3.27, "Li–Cr": 3.54, "Li–Pb": 3.56, "Li–Li": 3.78}, "lowest_mixture_of_other_formulas": [{"formula": "Pb2CrO5", "space_group": "C2/m", "share_of_atoms": 0.381, "formation_energy_eV_per_atom": -1.634, "structure_is_from": "the Materials Project"}, {"formula": "Li2CrO4", "space_group": "R-3", "share_of_atoms": 0.333, "formation_energy_eV_per_atom": -2.08, "structure_is_from": "the Materials Project"}, {"formula": "LiCrO2", "space_group": "R-3m", "share_of_atoms": 0.191, "formation_energy_eV_per_atom": -2.41, "structure_is_from": "the Materials Project"}, {"formula": "PbO", "space_group": "P4/nmm", "share_of_atoms": 0.095, "formation_energy_eV_per_atom": -1.322, "structure_is_from": "the Materials Project"}], "energy_above_that_mixture_meV_per_atom": 104}, "structure": {"cell": {"a": 5.988, "b": 6.54, "c": 8.726}, "sites": [["Li", "4e", 0, 0.25, 0.6178], ["Pb", "4a", 0, 0, 0], ["Cr", "4c", 0.25, 0.25, 0.25], ["O", "8h", 0, 0.0436, 0.2461], ["O", "8i", 0.2448, 0.25, 0.02]], "relaxed_in": "r²SCAN+U (U = 1 eV on Cr)", "before_relaxation": {"source": "a calculated one from the Alexandria database", "space_group": "Imma", "cell": {"a": 6.102, "b": 6.591, "c": 8.865}, "sites": [["Li", "4e", 0, 0.25, 0.6218], ["Pb", "4a", 0, 0, 0], ["Cr", "4c", 0.25, 0.25, 0.25], ["O", "8h", 0, 0.0408, 0.2456], ["O", "8i", 0.2443, 0.25, 0.0186]]}}, "notes_on_the_results": {"notes": ["Through its 4 O, Li shares corners with 6 Pb and 6 Cr. Through its 6 O, Pb shares edges with 2 Pb and 4 Cr, and corners with 6 Li. Through its 6 O, Cr shares edges with 4 Pb and 2 Cr, and corners with 6 Li.", "Occupations of the d shells' natural orbitals, out of 1 for each spin, with U = 1 eV on Cr: Cr, majority 0.98, 0.97, 0.96, 0.32 × 2 and minority 0.24 × 2, 0.09, 0.08, 0.07."]}, "run_times": {"relaxation_and_ground_state": ["The learned potential PET-OMat, first guess at the structure, which DFT may not use (14 atoms): 13 s on 4 vCPUs (Intel Xeon).", "r²SCAN+U single point, 4 runs (14 atoms): from 13 s (5×5×5 k-mesh, light settings) to 27 s (128 k-points, spin-polarised, light settings) on 4 vCPUs (Intel Xeon), summing to 73 s.", "r²SCAN+U single point, 10 runs (spin-polarised): from 10 s (28 atoms, 64 k-points, light settings) to 24 s (28 atoms, 120 k-points) on 16 vCPUs (Intel Xeon), summing to 2.6 min.", "r²SCAN+U relaxation, 2 runs (spin-polarised): 18 s (14 atoms, 5×5×5 k-mesh, 6 steps) and 18 s (28 atoms, 36 k-points, 5 steps) on 16 vCPUs (Intel Xeon).", "r²SCAN+U single point with band energies, 5 runs (28 atoms, spin-polarised): from 13 s (120 k-points, bands at 16 k-points) to 28 s (120 k-points, bands at 56 k-points) on 16 vCPUs (Intel Xeon), summing to 94 s.", "r²SCAN+U+SOC single point with band energies (28 atoms, 24 k-points, bands at 14 k-points): 47 s on 16 vCPUs (Intel Xeon).", "Together these used 94 vCPU-minutes."]}}